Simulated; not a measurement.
{"formula": "Tl4TiSe4", "space_group": "P2_1/c", "property": "effective masses", "method": {"name": "r²SCAN+rVV10 without spin–orbit coupling or phonons, as the bare bands' conductivity masses, averaged over each edge's carriers at 300 K", "program": "The DFT code and BoltzTraP2 26.3.1"}, "notes": ["A carrier's mass is the harmonic mean over directions.", "The distance to the next band is the least at one k-point, among the states within 0.1 eV of the edge.", "Spin–orbit coupling on its heavy atoms can change the masses markedly.", "Coordinates of k are in the reciprocal axes of the conventional cell.", "The remaining notes are on the crystal's structure and ground state.", "The gap in r²SCAN+rVV10 is typically 20 to 30% too narrow, by our tests.", "With spin–orbit coupling a gap in r²SCAN+rVV10 is usually too narrow, so it needn't be nearer the real one than the gap without."], "caution": "Some of these results are doubtful; see the notes after them.", "values": {"electron_mass_mₑ": 5.3, "electron_masses_by_direction_mₑ": {"along b": 4.0, "at 3° from the normal to the ab plane": 5.3, "at 3° from a": 8.1}, "electron_density_of_states_mass_mₑ": 8.1, "effective_density_of_conduction_states_at_300_K_per_cm3": 5.8e+20, "conduction_bottom_at": "near k = (0.18, 0.24, 0.34)", "distance_to_the_next_conduction_band_eV": 0.0, "hole_mass_mₑ": 3.3, "hole_masses_by_direction_mₑ": {"at 6° from the normal to the bc plane": 2.2, "along b": 3.6, "at 6° from c": 6.3}, "hole_density_of_states_mass_mₑ": 5.6, "effective_density_of_valence_states_at_300_K_per_cm3": 3.3e+20, "valence_top_at": "near k = (0.17, 0.11, 0.17)", "distance_to_the_next_valence_band_eV": 0.0}, "structure": {"cell": {"a": 8.515, "b": 8.39, "c": 15.696, "beta": 103.61}, "sites": [["Tl", "4e", 0.0332, -0.0032, 0.1252], ["Tl", "4e", 0.194, 0.6072, 0.13], ["Tl", "4e", 0.3913, 0.2058, 0.861], ["Tl", "4e", 0.4012, 0.1759, 0.1112], ["Ti", "4e", 0.2066, 0.6114, 0.8776], ["Se", "4e", 0.0511, 0.1761, 0.7159], ["Se", "4e", 0.1751, 0.1172, 0.4638], ["Se", "4e", 0.296, 0.6612, 0.4662], ["Se", "4e", 0.3969, 0.5524, 0.7924]], "relaxed_in": "r²SCAN+rVV10", "starting_structure": "a calculated one from the Materials Project"}, "ground_state": {"method": "r²SCAN+rVV10", "program": "dft", "energy_above_hull_meV_per_atom": 0, "magnetic_order": "none"}, "notes_on_the_results": {"notes": ["HSE06 puts the conduction bottom near k = (0, 0.33, 0), so the electrons' masses may differ from these.", "The remaining notes are on the crystal's structure and ground state.", "The ground state's band edges weren't searched for again with spin–orbit coupling, so its gap with that may be too wide."], "on_the_method": {"known_error": "We have no test on bands as narrow as its electrons' and holes', whose masses depend strongly on the functional, and whose real carriers often hop as small polarons."}}, "run_times": {"this_property": ["r²SCAN+rVV10 single point with band energies, 7 runs (36 atoms, 12 k-points): from 12 s (bands at 2 k-points) to 3.8 min (bands at 320 k-points) on 16 vCPUs, summing to 13 min.", "BoltzTraP2, band interpolation and Boltzmann transport (36 atoms, 24 bands, 426 irreducible k-points): 10 s on 4 vCPUs (AMD EPYC).", "Together these used 3.4 vCPU-hours."]}}